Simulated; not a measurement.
{"step": "Sc(MeCp)3* → Sc(cyclo[C(CH2)CHCHCHCH])(MeCp)2* + H*", "covered_by": "H*, 14 in the cell, or 6.9 a nm²", "abbreviations": {"MeCp": "methylcyclopentadienyl, C6H7"}, "face": "Al₃Sc(111)", "about": "Part of a network of reactions for the thermal atomic layer deposition of Al3Sc on itself. The slab was cut from the crystal at rev-vdW-DF2's lattice (a = 4.094 Å), and is 7.3 Å thick, with its lowest 50% of atoms held and Al and Sc outermost. In rev-vdW-DF2 it had the lowest surface energy of 9 endings of 5 low-index faces that aren't polar, each in its smallest cell, at chemical potentials midway between those of the film's equilibria with its two neighbouring solids. In rev-vdW-DF2's tests of this slab with Cl, CO and an adatom, a finer k-mesh than the energies' moved an energy of adsorption by up to 0.03 eV (2.3%), a wider cell (where the site was the same) by 0.04 eV (2.8%), and more held layers by 0.11 eV (7.6%), where the percentages are of those energies' mean size.", "method": "Plane-wave PAW DFT in our DFT code. rev-vdW-DF2 made the structures and vibrations, from starts that learned potentials proposed, and r²SCAN+rVV10, optB88-vdW and RPBE are single points on those structures. optB88-vdW is close kin to rev-vdW-DF2, so their agreement shows little. RPBE has no dispersion, so it binds large fragments too weakly, to the slab and to each other. A star marks what is adsorbed. Energies are electronic, with no zero-point energy unless they say so. PET-MAD ran with D3 dispersion. The slab is Al84Sc28, with its lowest 56 atoms held, in a cell of 2.03 nm² by 30 Å, with a dipole correction. Its k-mesh is 2×2 shifted for structures and 2×2 shifted for energies, which are extrapolated from a Gaussian smearing of 0.2 eV. Each energy had a search for lower electronic states. rev-vdW-DF2's also tested for a magnet, and the other methods have spin only where it found one. In a bond or a structure the slab's atoms are marked (s) and the layer's (l), and z is from the slab's highest atom under the layer alone. Atoms count as bonded within 1.22 times the sum of their covalent radii plus 0.1 Å, and hollows of different stacking aren't told apart. Wavenumbers are with the slab held still, so by the reduced mass the stretch of a bond to one of its atoms is too low, by up to about half where that atom is much the lighter. The layer is held still too, so the stretch of a heavy atom's bond to one of its light atoms can be several times too low. The layer's copies are spectators, and whatever the equation names is added to them. Every structure has that same count, which stay whole on the slab but are arranged anew, and its energy is taken against the layer alone, as its own search arranged it, which needn't be the lowest way. What is added can squeeze the spectators into the rest of a small cell, which can cost more than on a wide face at this coverage. Only a metal atom that is added, bare or in a complex, may bond to spectators, and not if one of its ligands is their like. Any other bond to one counts as another species, and so as another step. Whether such a layer would form, or last at a process's temperature, isn't tested here. Each reactant and product is at its lowest found, in a cell of its own with the whole layer. But Sc(MeCp)3* was sought by landing the free molecule, so a lower form may lie behind a barrier. A path may pass through such a form, and the values still count from the given one.", "the_layer_alone_in_rev-vdW-DF2": {"copies_by_their_bonds": {"H to 2 Al and 1 Sc": 14}}, "search": "The learned potential PET-MAD began 18 scans and 40 guesses with the bonds half made, tried tops in 64 further arrangements of the spectators, and refined the lowest. DFT tried 3 of its lowest paths, and a lower one may exist. Moves between sites, of the spectators too, are taken to be faster than the step.", "known_errors": ["Against 15 barriers of small molecules on Ru, Rh, Ir and NiAl, derived from measurements (three are those of functionals that match molecular beams, one of them RPBE), the mean absolute error was 0.41 eV (46% of the mean size) in rev-vdW-DF2, 0.50 (55%) in r²SCAN+rVV10, 0.35 (39%) in optB88-vdW and 0.16 (18%) in RPBE. On average rev-vdW-DF2 put the 7 from the gas 0.56 eV (77%) too low, the 5 splittings on the surface 0.29 eV (31%) too low and the 3 recombinations 0.28 eV (22%) too high. In rev-vdW-DF2, 29 differences between them of over 0.2 eV (0.87 on average) were 58% off, and 86% had the right sign. So rev-vdW-DF2 missed our pass mark (0.2 eV and 25%, with differences under 50% off and 85% right in sign). RPBE met it. Trends between faces are barely tested. No measured case had a halogen, a precursor or a large ligand, or was on Mo or a silicide.", "In all 26 whole reactions that were checked against tabulated enthalpies (of metal halides, carbonyls and RuO₄), all four methods put the way from the gaseous precursor to the film too far uphill, by a mean 1.6 to 1.9 eV a molecule (47% to 57% of the mean size). Their spread doesn't show this error, and how it's shared among the steps is unknown.", "That check is of clean faces. Among spectators only two values were checked, water's binding among O on Ru and CO's barrier to burning among O on Rh (with 0.44 of a layer, against the measured 0.5), and the mean absolute error was 0.18 eV (20% of the mean size) in rev-vdW-DF2, 0.33 (37%) in r²SCAN+rVV10, 0.18 (21%) in optB88-vdW and 0.27 (30%) in RPBE. These are too few for a pass.", "A lower arrangement may exist. A fragment that is no step's reactant has seldom had such a start.", "Of 161 random states and tops on covered faces, a search twice as long from another seed found one lower by over 0.1 eV for 29 (18%), by 1.12 eV at most, and only a higher one for 25. It found one for 1 of the 2 that had none.", "In 14 random cases with no spin in the narrower cells, VASP's r²SCAN+rVV10 gave the saddles' heights over their two ends within 0.008 eV of this program's on average (1.0% of their mean size), and 0.04 eV at worst."], "outcome": "The top is a saddle that was converged on DFT's forces, with a negative curvature along its mode. DFT relaxations from its two sides gave the structures before and after it. Those could stop at 0.05 eV/Å, so either may be a shelf and no true minimum.", "top_above_the_reactants_eV": {"covered": {"rev-vdW-DF2": 1.32, "r²SCAN+rVV10": 1.36, "optB88-vdW": 1.38, "RPBE": 1.53, "range": "0.21 eV, 15% of their mean size (0.06 eV without RPBE)"}, "clean": {"rev-vdW-DF2": 1.21, "r²SCAN+rVV10": 1.26, "optB88-vdW": 1.23, "RPBE": 1.27}}, "top_above_the_free_molecule_eV": {"covered": {"rev-vdW-DF2": 0.15, "r²SCAN+rVV10": 0.24, "optB88-vdW": 0.05, "RPBE": 1.68, "range": "1.63 eV, 308% of their mean size (0.19 eV without RPBE)", "signs": "agree"}, "clean": {"rev-vdW-DF2": -0.42, "r²SCAN+rVV10": -0.38, "optB88-vdW": -0.48, "RPBE": 1.13}}, "rise_of_the_top_from_the_clean_face_eV": {"rev-vdW-DF2": 0.58, "r²SCAN+rVV10": 0.62, "optB88-vdW": 0.52, "RPBE": 0.54, "range": "0.10 eV, 18% of their mean size (0.10 eV without RPBE)", "signs": "agree"}, "rates": {"about": "By transition-state theory, at kT/h over the highest in free energy of the top and the two sides, with no tunnelling, diffusion or count of equivalent paths. Where two fragments meet, a constant is per site, and is to be multiplied by both coverages. The adsorbate's atoms vibrate harmonically on a rigid slab, with imaginary modes and those under 50 cm⁻¹ raised to that, which understates the entropy of what is loosely bound. They leave out the layer's own vibrations and the entropy of its arrangements. The products apart have no energy here, so no rise to them is counted.", "°C": [200, 300, 400], "forward": {"rev-vdW-DF2_zero_point_change_to_the_top_eV": -0.18, "rev-vdW-DF2_prefactor_over_the_top_at_300_°C_per_s": "3.6e+12", "log10_rate_constant_per_s": {"rev-vdW-DF2": [0.4, 2.5, 4.1], "r²SCAN+rVV10": [-0.1, 2.2, 3.8], "optB88-vdW": [-0.3, 2.0, 3.6], "RPBE": [-1.9, 0.7, 2.5], "range": [2.3, 1.8, 1.6], "range_without_RPBE": [0.7, 0.5, 0.5]}}, "from_the_gas": {"about": "Of an ideal gas that is trapped at every collision, and then either leaves or takes this step, on 15 sites a nm². It assumes a free way to where the path begins, which may be a ready hole in the layer, so the real chance may be orders of magnitude lower.", "collisions_per_site_and_s_at_10_Pa": [4800.0, 4400.0, 4000.0], "log10_chance_per_collision_if_the_way_in_is_free": {"rev-vdW-DF2": [-7.2, -7.0, -6.9], "r²SCAN+rVV10": [-8.1, -7.8, -7.5], "optB88-vdW": [-6.1, -6.1, -6.1], "RPBE": [-23.4, -20.4, -18.3], "range": [17.3, 14.3, 12.2], "range_without_RPBE": [2.0, 1.7, 1.4]}}}, "in_rev-vdW-DF2": {"apart": {"Sc(MeCp)3*": "C to 1 Sc (×5)", "H*": "H to 2 Al and 1 Sc"}, "along_the_path": {"before": {"eV_against_the_top_on_the_structures_mesh": -0.85, "parting_C28–H30_Å": 1.11, "bonded": "no bond to the slab"}, "top": {"eV_against_the_top_on_the_structures_mesh": 0.0, "parting_C28–H30_Å": 1.62, "bonded": "C to 1 Sc (×2); H to 1 Al and 1 Sc"}, "after": {"eV_against_the_top_on_the_structures_mesh": -0.48, "parting_C28–H30_Å": 2.65, "bonded": "C to 1 Sc; H to 2 Al and 1 Sc; C to 1 Al"}}, "at_the_top": {"bonds_to_the_slab_Å": {"C28–Sc(s)": [2.54], "H30–Al(s)": [1.94], "H30–Sc(s)": [1.95], "C32–Sc(s)": [2.71]}, "own_bonds_Å": {"Sc1–C6": 2.49, "C2–C6": 1.5, "Sc1–C7": 2.47, "C6–C7": 1.42, "Sc1–C9": 2.45, "C7–C9": 1.42, "Sc1–C11": 2.47, "C9–C11": 1.42, "Sc1–C13": 2.48, "C6–C13": 1.42, "C11–C13": 1.42, "Sc1–C19": 2.58, "C15–C19": 1.5, "Sc1–C20": 2.5, "C19–C20": 1.42, "Sc1–C22": 2.43, "C20–C22": 1.42, "Sc1–C24": 2.44, "C22–C24": 1.42, "Sc1–C26": 2.51, "C19–C26": 1.42, "C24–C26": 1.42, "C28–C32": 1.44, "Sc1–C33": 2.48, "C32–C33": 1.44, "Sc1–C35": 2.48, "C33–C35": 1.44, "C35–C37": 1.41, "C32–C39": 1.45, "C37–C39": 1.42}, "bader_charge_e": -0.79, "bader_charges_e": {"Sc1": 1.67, "C2": 0.04, "C6": -0.13, "C7": -0.14, "C9": -0.17, "C11": -0.15, "C13": -0.15, "C15": 0.02, "C19": -0.1, "C20": -0.16, "C22": -0.16, "C24": -0.15, "C26": -0.17, "C28": -0.17, "C32": -0.09, "C33": -0.24, "C35": -0.22, "C37": -0.11, "C39": -0.24}, "work_function_eV": {"the_layer_alone": 4.2, "with_it": 3.37}, "wavenumbers_cm-1": "977i 24 35 39 45 56 58 65 84 96 106 113 129 149 156 167 175 196 252 265 270 278 313 324 327 332 339 367 380 394 450 569 602 605 607 611 621 625 631 674 704 721 763 769 770 778 789 803 817 824 837 840 842 844 865 867 913 924 927 965 967 999 1004 1011 1013 1026 1026 1030 1035 1041 1041 1055 1058 1064 1217 1223 1224 1227 1236 1238 1304 1343 1351 1361 1366 1367 1373 1378 1379 1389 1400 1401 1405 1430 1434 1443 1447 1455 1482 1484 2909 2938 2962 2985 2991 2992 3010 3065 3077 3098 3107 3110 3114 3121 3127 3130 3134 3145 3148 3162", "to_the_nearest_spectators_Å": ["H40–H(l) 2.32", "C32–H(l) 2.66", "H18–H(l) 2.81"], "structure_Å": "Sc1 0.00 0.00 5.48; C2 2.00 2.58 6.76; H3 2.62 1.89 7.36; H4 2.05 3.57 7.25; H5 2.47 2.68 5.77; C6 0.58 2.11 6.66; C7 -0.11 1.28 7.59; H8 0.33 0.85 8.48; C9 -1.44 1.10 7.13; H10 -2.21 0.51 7.62; C11 -1.59 1.84 5.92; H12 -2.50 1.93 5.33; C13 -0.34 2.45 5.64; H14 -0.13 3.10 4.79; C15 0.59 -3.17 3.66; H16 1.01 -2.60 2.82; H17 1.16 -4.11 3.72; H18 -0.45 -3.45 3.40; C19 0.65 -2.44 4.96; C20 1.78 -1.76 5.49; H21 2.73 -1.60 4.97; C22 1.49 -1.37 6.83; H23 2.17 -0.85 7.50; C24 0.17 -1.79 7.13; H25 -0.35 -1.65 8.07; C26 -0.35 -2.43 5.97; H27 -1.34 -2.88 5.88; C28 1.69 2.59 2.64; H29 2.58 2.26 3.18; H30 2.66 2.85 1.37; H31 1.46 3.65 2.80; C32 0.58 1.69 2.72; C33 0.61 0.30 3.10; H34 1.51 -0.31 3.07; C35 -0.74 -0.20 3.12; H36 -1.04 -1.25 3.17; C37 -1.60 0.87 2.81; H38 -2.69 0.85 2.84; C39 -0.82 2.01 2.48; H40 -1.21 3.03 2.45; Sc(s) 1.27 2.22 0.16; Al(s) 3.96 3.16 -0.04; H(l) -2.09 4.71 1.12; H(l) 2.02 0.47 0.85; H(l) -1.69 -3.07 0.91"}}, "notes": ["In RPBE the reactant lies above the free molecule at this structure, so barriers and rates from that state mean little there."], "doubts": ["The barrier to getting through the layer from the gas has no estimate here, and may be what limits this step.", "Some of these results are doubtful; see the notes after them."], "notes_on_the_results": {"doubts": ["Sc(MeCp)3*, with the layer, moves an atom of the slab by about 1.14 Å, so it doesn't simply lie on the face as that was cut."]}, "run_times": ["a search for a fragment's layers with the learned potential PET-MAD (160 atoms): 3,886 s on 16 vCPUs (AMD EPYC).", "anneals by molecular dynamics, and relaxations with a learned potential, and not DFT (126 atoms): 134 s on one shared H100.", "relaxations with a learned potential, and not DFT (126 atoms): 1 s on one shared H100.", "rev-vdW-DF2 relaxation of a slab in our DFT code, 5 runs (126 atoms): 63 to 209 s each on 16 vCPUs (AMD EPYC, Intel Xeon).", "rev-vdW-DF2 single point on a slab in our DFT code, with a search for lower electronic states, 4 runs (126 to 166 atoms): 56 to 339 s each on 16 vCPUs (AMD EPYC, Intel Xeon).", "a search for a fragment's poses with the learned potential PET-MAD (152 atoms): 3,182 s on 16 vCPUs (AMD EPYC).", "a search for a step's saddles with the learned potential PET-MAD, 2 runs (152 to 166 atoms): 1,801 to 1,999 s each on 16 vCPUs (AMD EPYC, Intel Xeon).", "a search for a fragment's poses among spectators with the learned potential PET-MAD (166 atoms): 808 s on 16 vCPUs (AMD EPYC).", "rev-vdW-DF2 search for a saddle and its ends in our DFT code, with the learned potential PET-MAD choosing the steps (166 atoms): 3,203 s on 16 vCPUs (Intel Xeon).", "r²SCAN+rVV10 single point on a slab in our DFT code, with a search for lower electronic states, 2 runs (126 to 166 atoms): 146 to 511 s each on 16 vCPUs (AMD EPYC, Intel Xeon).", "optB88-vdW single point on a slab in our DFT code, with a search for lower electronic states, 2 runs (126 to 166 atoms): 102 to 124 s each on 16 vCPUs (Intel Xeon).", "RPBE single point on a slab in our DFT code, with a search for lower electronic states, 2 runs (126 to 166 atoms): 51 to 63 s each on 16 vCPUs (AMD EPYC, Intel Xeon).", "rev-vdW-DF2 force constants of an adsorbate by finite differences in our DFT code, 7 runs (166 atoms): 917 to 5,109 s each on 16 vCPUs (AMD EPYC, Intel Xeon)."]}